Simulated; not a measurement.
{"formula": "GaAs", "space_group": "F-43m", "property": "relaxed structure and ground state", "method": {"name": "AM05", "program": "VASP 6.6.1", "in_general": "The crystal is relaxed with density functional theory in VASP, a plane-wave PAW code, using AM05, a GGA functional, with spin. DFT starts from a learned potential's guess (PET-MAD or PET-OMat) where that lies near the starting structure, and from the starting structure too where the guess goes far. A few collinear magnetic orders are tried wherever a moment survives, and the relaxation keeps the starting symmetry unless such an order lowers it. All this is at 0 K, for perfectly ordered crystals, without zero-point energy, spin–orbit coupling, a Hubbard U or long-range dispersion forces. VASP gives the energies, forces and stresses, and our own optimiser moves the atoms and the cell, with the stress corrected for the finite cutoff."}, "structure": {"cell": {"a": 5.669}, "sites": [["Ga", "4a", 0, 0, 0], ["As", "4c", 0.25, 0.25, 0.25]], "relaxed_in": "AM05", "starting_structure": "a measured one from the Crystallography Open Database", "before_relaxation": {"space_group": "F-43m", "cell": {"a": 5.654}, "sites": [["Ga", "4a", 0, 0, 0], ["As", "4c", 0.25, 0.25, 0.25]]}}, "values": {"volume_Å3_per_atom": 22.77, "density_g_per_cm3": 5.27, "formation_energy_eV_per_atom": -0.333, "band_gap_eV": 0.45, "least_direct_gap_eV": 0.45, "magnetic_order": "none"}, "measured": ["Measured at an unlisted temperature: a = 5.654 Å (Wyckoff, Crystal Structures, volume 1, 1963; COD 9008845). The relaxed volume is 0.8% larger."], "notes_on_the_results": {"notes": ["Relaxed GaAs: space group F-43m, 2 atoms in the primitive cell, 22.77 Å³ per atom, 5.27 g/cm³", "Neighbours: Ga has 4 As at 2.45 Å [GaAs₄ tetrahedron]. As has 4 Ga at 2.45 Å.", "Formation energy: −0.333 eV per atom, from α-Ga (space group Cmce) and grey As (space group R-3m).", "Magnetism: no moments survive from a start with parallel spins.", "Band gap (AM05): 0.45 eV, direct, at Γ."]}, "run_times": {"this_calculation": ["VASP, AM05 single point, 2 runs (2 atoms): 11 s (5×5×5 k-mesh, spin-polarised, light settings) and 11 s (432 k-points) on 16 vCPUs (AMD EPYC).", "The learned potential PET-OMat, finite-difference Hessian to precondition DFT's relaxation (2 atoms): 9 s on 4 vCPUs (AMD EPYC).", "VASP, AM05 relaxation (2 atoms, 6×6×6 k-mesh, 3 steps): 19 s on 16 vCPUs (AMD EPYC).", "VASP, AM05 single point with band energies (2 atoms, 432 k-points, bands at 98 k-points): 15 s on 16 vCPUs (AMD EPYC).", "Together these used 16 vCPU-minutes."]}}